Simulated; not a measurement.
{"formula": "Ni7PdSi8", "space_group": "P-1", "property": "lattice thermal conductivity", "of": {"temperature_K": 600}, "method": {"name": "the phonons' Boltzmann equation with three-phonon, four-phonon and isotope scattering but none by electrons, and wave-like tunnelling between branches, on forces from r²SCAN", "program": "The DFT code, phono3py 4.13 and FourPhonon 1.3, with our own scripts for the force constants", "known_error": "In our test on six metals, against the lattice's part in published calculations that have the electrons' scattering, three came within 15% and three were about 2 to 4 times too high, and four carbides and nitrides that we checked for their high values were 4 to 9 times too high."}, "notes": ["The conductivity is the ordered model's. Scattering by disorder is left out, so the disordered alloy's may be several times lower, above all where it mixes unlike masses.", "The conductivity is a mean over directions, for the perfect lattice as it is at 0 K, whether or not that survives to this temperature.", "The force constants were fitted to the forces in 142 randomly displaced supercells, without the long-range forces of Born charges, which need a gap.", "In r²SCAN the crystal has no gap, or one of under 0.1 eV. Heat that electrons carry, which is most of a good metal's, is left out, and so is their scattering of phonons. In our test, InAs, InSb and black phosphorus, whose calculated gaps are under 0.1 eV, came within 13% of their measured conductivities. Cu, TiC and θ-TaN came within 15% of the lattice's part in published calculations that have that scattering, but W was 4 times as high. Al was about 2 to 3.5 times as high as published even without it. TiN, HfN, TaC and NbC, which were checked for their high values, were 4 to 9 times as high as published lattice parts.", "The strongest bonds set the cubic forces' share, which says little of a loosely held atom.", "The carriers' medians are weighted by the heat that each mode carries, and that of the free path needn't be the product of the other two. These medians follow whichever modes still carry the heat, so more scattering can raise them.", "Branches are counted from the lowest at each wavevector.", "The phonons' mesh has 175 wavevectors, and a listed mode's share of the heat is that of all its equivalent wavevectors together. The modes nearest Γ also stand for the longer waves that the mesh misses, so their shares, and those of the lowest frequencies, depend on the mesh.", "Tunnelling between branches is in the conductivity, and is left out of the shares of the heat and of the medians.", "The grains' walls are taken to scatter every phonon. The values by axis within one grain have the bulk crystal's tunnelling.", "This cell is nearly made up of copies of a smaller one, whose branches it folds together, so tunnelling's share isn't settled. In our test, on structures that a learned potential relaxed and with its forces, practically pure MgO, Si and AlN in cells of 16 to 64 atoms got 11 to 25% less conductivity than in their own cells, and up to 22% of it counted as tunnelling, against under 1%.", "An element's sites are numbered in the order in which the structure lists them.", "The heat capacity and the diffusivity too are the vibrations' alone.", "The supercells' electrons are smeared by 0.2 eV, which weakens any anomaly that comes from the Fermi surface.", "Wavevectors q are in the reciprocal axes of the conventional cell."], "structure": {"cell": {"a": 7.653, "b": 7.67, "c": 8.481, "alpha": 114.39, "beta": 114.27, "gamma": 94.95}, "sites": [["Ni", "2i", 0.029, 0.3393, 0.3773], ["Ni", "2i", 0.1616, 0.9668, 0.6213], ["Ni", "2i", 0.2247, 0.9147, 0.1267], ["Ni", "2i", 0.2777, 0.5907, 0.8701], ["Ni", "2i", 0.3405, 0.5273, 0.3751], ["Ni", "2i", 0.4137, 0.2195, 0.1277], ["Ni", "2i", 0.4686, 0.1564, 0.6196], ["Pd", "2i", 0.0921, 0.2783, 0.8748], ["Si", "2i", 0.064, 0.6349, 0.382], ["Si", "2i", 0.1118, 0.1894, 0.1309], ["Si", "2i", 0.1414, 0.0673, 0.3821], ["Si", "2i", 0.2111, 0.622, 0.1345], ["Si", "2i", 0.3063, 0.8897, 0.8744], ["Si", "2i", 0.3629, 0.4448, 0.6257], ["Si", "2i", 0.4016, 0.3053, 0.8747], ["Si", "2i", 0.4418, 0.8598, 0.6236]], "relaxed_in": "r²SCAN", "starting_structure": "an ordered model of a disordered alloy, made by putting other elements into a structure from the Materials Project or the Crystallography Open Database and relaxing it with the learned potential PET-OMat"}, "values": {"conductivity_W_per_m_K": 3.3, "conductivity_by_axis_W_per_m_K": {"a": 3.4, "b": 3.4, "c": 3.2}, "principal_conductivities_W_per_m_K": [3.0, 3.4, 3.4], "isotopically_pure_conductivity_W_per_m_K": 3.3, "conductivity_in_100_nm_grains_W_per_m_K": 2.6, "conductivity_by_axis_within_one_100_nm_grain_W_per_m_K": {"a": 2.7, "b": 2.7, "c": 2.5}, "frequency_below_which_heat_is_carried_in_100_nm_grains_cm-1": {"50%": 73, "90%": 135}, "percent_of_heat_by_the_lowest_three_branches_in_100_nm_grains": 74, "lattice_thermal_diffusivity_mm2_per_s": 1.0, "isochoric_heat_capacity_MJ_per_m3_K": 3.26, "heat_carriers": {"median_free_path_nm": 22, "median_speed_km_per_s": 3.8, "median_lifetime_ps": 5.2, "percent_of_heat_capacity_that_carries_half_the_heat": 0.44}, "frequency_below_which_heat_is_carried_cm-1": {"50%": 69, "90%": 126}, "percent_of_heat_by_frequency_cm-1": {"0 to 40": 16, "40 to 60": 22, "60 to 80": 27, "80 to 100": 16, "100 to 120": 8, "120 to 140": 5, "140 to 160": 2, "over 160": 5}, "percent_of_heat_by_branch": {"1": 28, "2": 22, "3": 30, "4": 4, "5": 2, "6": 2, "7 to 96": 13}, "modes_that_carry_the_most_heat": [{"branch": 3, "at": "q = (1/7, 0, 0)", "equivalent_wavevectors": 2, "frequency_cm-1": 52, "speed_km_per_s": 7.0, "lifetime_ps": 12, "percent_of_heat": 3.8}, {"branch": 3, "at": "q = (0, 0, 1/5)", "equivalent_wavevectors": 2, "frequency_cm-1": 58, "speed_km_per_s": 5.6, "lifetime_ps": 14, "percent_of_heat": 3.3}, {"branch": 3, "at": "q = (1/7, 0, −1/5)", "equivalent_wavevectors": 2, "frequency_cm-1": 63, "speed_km_per_s": 6.8, "lifetime_ps": 7.7, "percent_of_heat": 2.8}, {"branch": 3, "at": "q = (1/7, −1/5, 0)", "equivalent_wavevectors": 2, "frequency_cm-1": 66, "speed_km_per_s": 6.3, "lifetime_ps": 8.7, "percent_of_heat": 2.8}, {"branch": 3, "at": "q = (0, 1/5, 0)", "equivalent_wavevectors": 2, "frequency_cm-1": 73, "speed_km_per_s": 6.8, "lifetime_ps": 6.6, "percent_of_heat": 2.5}, {"branch": 3, "at": "q = (0, 1/5, −1/5)", "equivalent_wavevectors": 2, "frequency_cm-1": 73, "speed_km_per_s": 6.8, "lifetime_ps": 6.3, "percent_of_heat": 2.5}, {"branch": 1, "at": "q = (1/7, 0, 0)", "equivalent_wavevectors": 2, "frequency_cm-1": 24, "speed_km_per_s": 3.9, "lifetime_ps": 23, "percent_of_heat": 2.3}, {"branch": 3, "at": "q = (1/7, 1/5, −1/5)", "equivalent_wavevectors": 2, "frequency_cm-1": 76, "speed_km_per_s": 6.4, "lifetime_ps": 6.5, "percent_of_heat": 2.0}], "heat_capacity_weighted_anharmonic_linewidth_percent_of_frequency": 2.6, "cubic_forces_at_classical_thermal_displacements_percent_of_harmonic": 25, "four_phonon_percent_of_heat_carrying_phonons_scattering": 5, "tunnelling_percent_of_conductivity": null}, "ground_state": {"method": "r²SCAN", "program": "dft", "energy_above_hull_meV_per_atom": 21, "magnetic_order": "none"}, "notes_on_the_results": {"notes": ["The direction of the lowest principal value lies 7° from the normal to a and b.", "The conductivity would be 5% higher without four-phonon scattering, and unchanged in the relaxation-time approximation.", "Our own correction for the longest sound waves, which phono3py's mesh samples poorly, gives 16% of the conductivity.", "Tunnelling isn't calculated again for the mean values without four-phonon scattering, with one isotope of each element and in grains, but is held at 0.52 W/(m K).", "By the fitted force constants, the lowest optical mode at Γ is 108 cm⁻¹, with 71% of its kinetic energy on Pd, 16% on Ni and 14% on Si; and the lowest mode of the waves that double the cell, at q = (0, 1/2, 1/2), is 76 cm⁻¹, with 41% of its kinetic energy on Ni (14% on Ni7), 32% on Pd and 26% on Si.", "A separate calculation of its harmonic spectrum, by frozen waves, found no imaginary mode at its own wavevectors."]}, "run_times": {"this_property": ["Drawing of randomly displaced supercells: 7 s on 4 vCPUs (AMD EPYC).", "r²SCAN single point, 146 runs: from 58 s (96 atoms, 18 k-points) to 6.3 min (160 atoms, 18 k-points) on 16 vCPUs (AMD EPYC), summing to 5.6 h.", "phono3py and FourPhonon, phonon Boltzmann transport with three-phonon scattering and randomly sampled four-phonon processes, after a fit of force constants to given forces (32 atoms, 175 three-phonon q-points): 30 min on 32 vCPUs (Intel Xeon).", "Together these used 106 vCPU-hours."]}}